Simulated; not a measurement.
{"formula": "Tl2VHCl6", "space_group": "P2_1/c", "property": "orbital make-up of the electronic states", "method": {"name": "r²SCAN+U+rVV10 (U = 1 eV on V), with Löwdin's projections of the states", "program": "our DFT code", "known_error": "In our tests on eleven compounds of Cr to Ni, VASP's U, which acts on other orbitals than our DFT code's, gave the d states 1 to 9 points more of the valence edge, in one made the lowest empty state another band's, and moved the d states' centre up by up to 0.4 eV and the anion's p down by up to 0.6 in the five where those were compared, while another choice of orbitals often changes a share by 10 to 60% of itself."}, "notes": ["Our DFT code projects the states on free atoms' orbitals, made orthogonal by Löwdin's method, and our own script averages over energy, so counts and shares are approximate.", "A shell's centre is the mean energy of the middle 80% of its filled states, over all its element's atoms, and its marks are the means around their 10% and 90% points. Its count includes its share of the bonds, so a formally empty shell has one too.", "Energies are from the valence-band top, and states are counted down to −12 eV, or −17 for Tl 6s, Tl 6p, V 3d and Cl 3p. A shell may have gaps between its marks, so its centre is a mean and needn't be a level. Weight in a distant band can pull a mark far out, and the centre too.", "The U lowers the filled states of the shell that it acts on and raises the empty ones, so these figures depend on its size.", "The shares of the highest filled and the lowest empty state are means over any states that are degenerate with them. Those within 0.3 eV can differ, since a flatter band nearby can outweigh that state.", "The rest of the states lies in shells that aren't named, such as most elements' outer s, or in no orbital, as between the atoms. Most metals' empty p shells aren't projected on, so their neighbours' counts and shares take in part of that weight.", "These states are calculated without spin–orbit coupling, which would split Tl 6p.", "The remaining notes are on the crystal's structure and ground state.", "In our tests on five chlorides and bromides, the gap in r²SCAN with a U was up to 1.5 eV too narrow.", "r²SCAN+U+rVV10 can choose the wrong magnetic order, or give one to a crystal that really has none."], "caution": "The crystal's structure or ground state is in some doubt; see the notes after the results.", "values": {"filled_shells": {"Tl 6s": {"electrons_per_atom": 2.0, "centre_eV": -3.24, "lower_mark_eV": -5.0, "upper_mark_eV": -0.7}, "Tl 6p": {"electrons_per_atom": 0.7, "centre_eV": null, "lower_mark_eV": null, "upper_mark_eV": -1.5}, "V 3d": {"electrons_per_atom": 3.4, "centre_eV": -1.88, "lower_mark_eV": -4.9, "upper_mark_eV": -0.2}, "H 1s": {"electrons_per_atom": 0.5, "centre_eV": -6.51, "lower_mark_eV": -6.6, "upper_mark_eV": -5.8}, "Cl 3p": {"electrons_per_atom": 5.4, "centre_eV": -2.53, "lower_mark_eV": -4.6, "upper_mark_eV": -1.1}}, "shares_within_0.3_eV_of_the_valence_band_top_percent": {"V 3d": 58, "Cl 3p": 36, "Tl 6s": 5, "Tl 6p": 1, "the rest": 1}, "shares_within_0.3_eV_of_the_conduction_band_bottom_percent": {"V 3d": 82, "Cl 3p": 14, "Tl 6p": 3, "Tl 6s": 1, "the rest": 1}, "shares_of_the_highest_filled_state_percent": {"V 3d": 45, "Cl 3p": 41, "Tl 6s": 12, "Tl 6p": 1, "the rest": 1}, "shares_of_the_lowest_empty_state_percent": {"V 3d": 82, "Cl 3p": 11, "Tl 6p": 5, "Tl 6s": 1, "the rest": 1}, "other_spins_edge_below_the_valence_band_top_eV": 0.47, "other_spins_edge_above_the_conduction_band_bottom_eV": 1.21, "top_and_bottom_have_opposite_spins": false}, "structure": {"cell": {"a": 6.26, "b": 10.401, "c": 8.528, "beta": 112.72}, "sites": [["Tl", "4e", 0.4852, 0.2148, 0.6136], ["V", "2a", 0, 0, 0], ["H", "2b", 0.5, 0, 0], ["Cl", "4e", 0.11, 0.7192, 0.5338], ["Cl", "4e", 0.2675, 0.0382, 0.8549], ["Cl", "4e", 0.2864, 0.0502, 0.2693]], "relaxed_in": "r²SCAN+U+rVV10 (U = 1 eV on V)", "starting_structure": "a calculated one from the Alexandria database"}, "ground_state": {"method": "r²SCAN+U+rVV10", "program": "our DFT code", "energy_above_hull_meV_per_atom": 29, "magnetic_order": "ferromagnetic", "kind_of_order_is_decided_in_this_method": false}, "notes_on_the_results": {"notes": ["Part of Tl 6p lies far down, among the s bands, which pull its lower mark down to −15.0 eV, and can pull its centre too, which comes out at −5.47 eV, so neither is given as a value.", "The remaining notes are on the crystal's structure and ground state.", "The crystal's relaxation moved far from the starting structure.", "The magnetic order is undecided, since the lowest states are too close to rank with confidence.", "The gap depends on the order: in r²SCAN+U+rVV10 and on the same k-points, another state, with opposed spins and no net moment, has a gap that is 0.09 eV wider.", "The electrons with a U may settle in several states, and this is the lowest that a search found in this cell."]}, "run_times": {"this_property": ["Our DFT code, r²SCAN+U+rVV10 single point with density of states (20 atoms, 60 k-points, 420-point k-mesh for the density of states, spin-polarised): 71 s on 16 vCPUs (AMD EPYC)."]}}